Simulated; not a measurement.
{"formula": "PtSe2", "space_group": "P-3m1", "property": "electron–phonon coupling and superconductivity", "method": {"name": "An attempt at harmonic phonons and their coupling to the electrons by linear response in PBEsol, with spin–orbit coupling, and then at the isotropic Eliashberg equations, with an assumed μ* of 0.13, the conventional value (arXiv:cond-mat/9604124), which we take at the phonons' root mean square energy", "program": "dft"}, "notes": ["The DFT code relaxed the crystal again in PBEsol, where its volume is 6.1% smaller and its cell's proportions change by 9%. Linear response gave its harmonic phonons and their coupling to the electrons, with spin–orbit coupling, on a mesh that stands for a supercell 11 Å wide. The electrons' smearing of 0.4 eV, with which the phonons were calculated, can hide a weak charge-density wave. For the sums over the Fermi surface, the phonons and their coupling were interpolated onto a much denser mesh.", "The second relaxation and the linear response have no dispersion forces.", "The second relaxation has no spin–orbit coupling.", "It's in PBEsol since the DFT code's linear response in r²SCAN doesn't take spin–orbit coupling."], "caution": "Some of these results are doubtful; see the notes after them.", "values": {"electron_phonon_coupling_lambda": null, "superconducting_temperature_K": null}, "structure": {"cell": {"a": 3.729, "c": 5.27}, "sites": [["Pt", "1a", 0, 0, 0], ["Se", "2d", "1/3", "2/3", 0.2465]], "relaxed_in": "r²SCAN+rVV10", "starting_structure": "a calculated one from the Open Quantum Materials Database"}, "ground_state": {"method": "r²SCAN+rVV10", "program": "dft", "energy_above_hull_meV_per_atom": 0, "magnetic_order": "none"}, "notes_on_the_results": {"notes": ["No value is given. The run for the linear response has 4.0 times as many states at the Fermi level as the ground state's, so its coupling could be that of another state. Relaxed again, its volume is 6.1% smaller and its cell's proportions change by 9%.", "The run's numbers follow all the same. They may be far off.", "Coupling: λ = 0.25, with 0.32 states per eV per atom at PBEsol's Fermi level. The density of states is averaged over much less than 0.1 eV, and a mean over that range differs from it. The phonons that couple have a logarithmic mean of 16.0 meV and a root mean square of 18.8 meV, so λ⟨ω²⟩ = 90 meV². That product goes inversely as the mass of the atoms that move, so it weighs light atoms most, and compares the strength of scattering only between crystals of like masses. The highest phonon is 28.4 meV.", "Phonons under 18.5 meV give half of λ. By wavevector, the 23% of the zone that couples most strongly gives half. The three lowest of the 9 branches give 50%. By the atoms that move, Pt gives 0.10 and Se gives 0.16.", "Transition: the isotropic Eliashberg equations give none down to 0.1 K with an assumed repulsion of μ* = 0.13, or even 0.10.", "The coupling makes the electrons 1 + λ = 1.25 times as heavy, and with that their heat capacity over the temperature is γ = 2.85 mJ/(mol K²) per formula unit. The bands alone give a plasma energy of E = 2.7 eV and a Fermi speed of v = 0.42 × 10⁶ m/s, in the mean over directions. With no isotropic transition, no gap, penetration depth or coherence length is given.", "With an eighth of the points on the mesh for the Fermi surface, λ comes out 16% lower. That is usually mostly the coarser mesh's own error, and no error bar. The full mesh's density of states is within 3% of the converged one. There were 2 runs, in which the phonons' mesh, the k-points and the Fermi surface's mesh stood for supercells of the following widths. At 11, 34 and 90 Å, the Fermi surface wasn't well resolved, and λ was 0.24. The run at 11, 34 and 135 Å gave this result. The phonons' own mesh wasn't refined. At q = (0.5, 0, 0) and q = (0.5, 0, 0.5) in the reciprocal axes of the cell that is given, where a distortion would double the primitive cell, the phonons are merely interpolated, so an instability there could be missed.", "The remaining notes are on the crystal's structure and ground state.", "The crystal's relaxation moved far from the starting structure.", "The crystal's relaxation began in space group C2/m with 3 atoms in the primitive cell, and ended within 0.03 Å of the higher symmetry of space group P-3m1."], "on_the_method": {"known_error": "In our tests on 11 heavy superconductors it gave 0.4 to 3.4 times the measured transition temperatures, and typically 0.8 times. Those runs had passed the checks that this one failed."}}, "run_times": {"this_property": ["PBEsol single point (3 atoms, 144 k-points): 5 s on 4 vCPUs (AMD EPYC).", "PBEsol relaxation, 3 runs (3 atoms): from 8 s (800 k-points, 6 steps) to 29 s (3,888 k-points, 6 steps) on 4 vCPUs (AMD EPYC), summing to 46 s.", "PBEsol+SOC DFPT electron–phonon coupling with its ground state, Boltzmann resistivity and Eliashberg equations, 2 runs (3 atoms, 486 k-points, 18-point q-mesh): 30 min (9,216-point fine k- and q-mesh) and 32 min (31,104-point fine k- and q-mesh) on 60 vCPUs (Intel Xeon).", "Together these used 62 vCPU-hours."]}}